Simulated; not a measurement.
{"formula": "CaBiO3", "space_group": "R3", "property": "Seebeck coefficient against doping and temperature", "of": {"carriers": "holes"}, "method": {"name": "Boltzmann equation at a constant relaxation time, on r²SCAN's bands with spin–orbit coupling", "program": "The DFT code and BoltzTraP2 26.3.1", "known_error": "In our only tests with gaps over 1 eV in r²SCAN, on three oxides and TiCoSb, whose gaps reach 2.2 eV, it fell short of all 14 measured coefficients, typically by a third."}, "notes": ["BoltzTraP2 interpolated the bands from 162 k-points that symmetry leaves distinct, and misses further points near the edges by about 1 meV.", "Each mass is that of one parabolic band with as many holes and the same conductivity or Seebeck coefficient.", "The values without an axis are for grains of all orientations side by side.", "While one sign of carrier conducts, the coefficient depends on how the relaxation time changes with energy, and not on its length. The second set of values has scattering in proportion to the density of states, which in doped crystals missed measurements by more, nearly always falling short, and sometimes had the wrong sign.", "The highest power factor is sought among the dopings of 10¹⁷ to 10²¹ per cm³ that give the coefficient the carriers' own sign, and leave the Fermi level within 0.5 eV of the gap.", "Doping only moves the Fermi level in the static crystal's bands, which is crude at 10²¹ per cm³. Phonon drag and polarons are left out, and whether the crystal can be so doped or so heated isn't calculated.", "The remaining notes are on the crystal's structure and ground state.", "The gap in r²SCAN is typically 20 to 30% too narrow, by our tests."], "values": {"net_doping_per_cm3": [1e+18, 1e+19, 1e+20, 1e+21], "seebeck_coefficient_microvolt_per_K": {"300 K": [694, 495, 298, 112], "600 K": [757, 559, 361, 164], "900 K": [786, 588, 389, 190]}, "seebeck_coefficient_with_scattering_by_density_of_states_microvolt_per_K": {"300 K": [655, 457, 262, 85], "600 K": [732, 533, 336, 145], "900 K": [794, 596, 398, 210]}, "seebeck_coefficient_by_axis_microvolt_per_K": {"a": {"300 K": [695, 497, 300, 115], "600 K": [761, 563, 365, 169], "900 K": [791, 592, 394, 195]}, "c": {"300 K": [691, 493, 296, 107], "600 K": [751, 552, 354, 157], "900 K": [779, 581, 382, 182]}}, "conductivity_over_relaxation_time_1e18_per_ohm_m_s": {"300 K": [0.011, 0.11, 1.1, 10], "600 K": [0.0086, 0.086, 0.85, 7.6], "900 K": [0.0065, 0.065, 0.64, 5.8]}, "conductivity_over_relaxation_time_by_axis_1e18_per_ohm_m_s": {"a": {"300 K": [0.01, 0.1, 0.99, 9.0], "600 K": [0.0079, 0.079, 0.78, 7.1], "900 K": [0.006, 0.06, 0.6, 5.5]}, "c": {"300 K": [0.014, 0.14, 1.3, 12], "600 K": [0.01, 0.1, 0.99, 8.8], "900 K": [0.0073, 0.073, 0.72, 6.5]}}, "fermi_level_below_the_valence_band_top_eV": {"300 K": [-0.15, -0.09, -0.03, 0.06], "600 K": [-0.35, -0.24, -0.11, 0.02], "900 K": [-0.58, -0.4, -0.22, -0.03]}, "conductivity_mass_in_electron_masses": {"300 K": [2.5, 2.5, 2.6, 2.8], "600 K": [3.3, 3.3, 3.3, 3.7], "900 K": [4.4, 4.4, 4.4, 4.9]}, "seebeck_mass_in_electron_masses": {"300 K": [4.7, 4.7, 4.7, 4.1], "600 K": [3.9, 3.9, 3.8, 3.5], "900 K": [3.2, 3.2, 3.2, 2.9]}, "highest_power_factor_over_relaxation_time_1e10_W_per_m_K2_s": {"300 K": 14, "600 K": 21, "900 K": 21}, "doping_at_that_power_factor_per_cm3": {"300 K": 5e+20, "600 K": 8e+20, "900 K": 1e+21}, "seebeck_coefficient_at_that_power_factor_microvolt_per_K": {"300 K": 168, "600 K": 187, "900 K": 194}, "gap_of_these_bands_eV": 2.22}, "structure": {"cell": {"a": 5.881, "c": 14.836}, "sites": [["Ca", "3a", 0, 0, 0], ["Ca", "3a", 0, 0, 0.2218], ["Bi", "3a", 0, 0, 0.5028], ["Bi", "3a", 0, 0, 0.7159], ["O", "9b", 0.0677, 0.3403, 0.7813], ["O", "9b", 0.0711, 0.6801, 0.2821]], "relaxed_in": "r²SCAN", "starting_structure": "a calculated one from the Open Quantum Materials Database"}, "ground_state": {"method": "r²SCAN", "program": "dft", "energy_above_hull_meV_per_atom": 0, "magnetic_order": "none"}, "notes_on_the_results": {"notes": ["The bands have a gap of 2.22 eV, against a gap of 2.26 eV without spin–orbit coupling.", "Within 0.3 eV of their top, the valence bands have maxima at a point near k = (0.26, −0.07, 1.48) (one valley, in one spin–orbit branch) and at a point near k = (0.26, −0.13, 1.5) (one valley, in one spin–orbit branch, 0.02 eV lower). Here k is in the reciprocal axes of the conventional cell. Valleys with a barrier of under 15 meV between them count as one. Where the coupling parts the spins, a valley that is named for a point may lie beside it."]}, "run_times": {"this_property": ["r²SCAN+SOC single point with band energies, 2 runs (10 atoms, 4×4×4 k-mesh): 23 s (bands at 56 k-points) and 32 s (bands at 146 k-points) on 16 vCPUs (Intel Xeon).", "BoltzTraP2, band interpolation and Boltzmann transport (10 atoms, 10 bands, 162 irreducible k-points): 7 s on 4 vCPUs (AMD EPYC).", "BoltzTraP2, band interpolation and search for valleys (10 atoms, 10 bands, 162 irreducible k-points): 3 s on 4 vCPUs (AMD EPYC).", "Together these used 15 vCPU-minutes."]}}